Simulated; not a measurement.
{"series": "the reactions of one bond (at Al156–O98, one of the stack's own Al–O bonds) in a stack of Al₂O₃ on Ge(001), by the reagent", "what_changes": "the reagent", "about": "These values are gathered from the members' own records, and the series may have further members that aren't given here. A pair of members is compared in the methods that have both. The methods disagree on it if two put it in opposite orders, each by more than any stated margin, and it's otherwise too close to tell if one is within that margin. Signs are counted likewise. A percentage is null where the mean size is within the margin. Agreement between methods doesn't show that they're right.", "quantities": [{"quantity": "the barrier from the start, in eV", "methods_and_checks": ["Plane-wave PAW DFT, with waves that fade out about a cutoff of 510 eV and end at 561, the one k-point (¼, ¼, ¼) and 0.01 eV of Gaussian smearing. A learned potential proposed each route, and r²SCAN and HSE06 each relaxed its ends and its elastic band, unless a member's note says otherwise. The other hybrids are single points on HSE06's path, and the other functionals on r²SCAN's. Each member has its own lowest route, so the partner atoms can differ, as well as what the series changes. A route has a start and an end. Each is this route's own local minimum, with the reactants or the products side by side, and their lowest form can lie well under it. Against 10 measured activation energies of H₂'s reaction with dangling bonds and of the H's loss, with zero-point terms, HSE06 was 0.35 eV off on average (16% of their size). That missed our marks, but beat predicting no change between like cases. The others' mean misses were: HISS 0.36 eV (17%), r²SCAN 0.39 eV (18%). At the Si and Ge of a channel, its barriers counted from H₂ in the gas were on average 0.33 eV too low (21%), and its energies to free an H atom 0.48 eV too high (18%). Some of the measured barriers count from H₂ dissolved in the oxide, which could move that first error by 0.1 eV (6%) either way. Those are all in Si, SiGe, SiC or SiO₂, and no other material's, passivant's or step's energy was checked. "], "members": [{"member": "HF", "note": "The step is Al–O + HF → Al–F + H–O. In HSE06 and r²SCAN the end lies under 0.03 eV below the top, and so is hardly a minimum."}, {"member": "H₂", "note": "The step is Al–O + H₂ → Al–H + H–O. In r²SCAN the end lies under 0.03 eV below the top, and so is hardly a minimum.", "HSE06": 2.2, "HISS": 2.24, "r²SCAN": 2.28, "r²SCAN+rVV10": 2.3, "RPBE": 2.35}, {"member": "H₂O", "note": "The step is Al–O + H₂O → Al–OH + H–O. In HSE06 and r²SCAN the program warned that an end may lie above its minimum, which would make the barrier from it too low. In HSE06 and r²SCAN the end lies under 0.03 eV below the top, and so is hardly a minimum. In HSE06 the path from the end has to climb at least 1.62 eV out of a well past the top, which is more than its barrier. So no rate is given that way. In HSE06 the path passes a well of at least 1.62 eV, so it is more than one step, and only one of its tops was climbed. In HSE06 the path dips at least 1.62 eV under its start on that side of the top, so the barrier from that dip is higher. In r²SCAN the path from the end has to climb at least 2.04 eV out of a well past the top, which is more than its barrier. So no rate is given that way. In r²SCAN the path passes a well of at least 2.04 eV, so it is more than one step, and only one of its tops was climbed. In r²SCAN the path dips at least 1.52 eV under its start on that side of the top, so the barrier from that dip is higher. The two paths differ in whether Al156–O202 and Al209–O243 change, so some of the functionals' spread may come from that.", "HSE06": 0.46, "HISS": 0.41, "r²SCAN": 0.54, "r²SCAN+rVV10": 0.56, "RPBE": 0.71}]}, {"quantity": "the reverse barrier, in eV", "methods_and_checks": ["Plane-wave PAW DFT, with waves that fade out about a cutoff of 510 eV and end at 561, the one k-point (¼, ¼, ¼) and 0.01 eV of Gaussian smearing. A learned potential proposed each route, and r²SCAN and HSE06 each relaxed its ends and its elastic band, unless a member's note says otherwise. The other hybrids are single points on HSE06's path, and the other functionals on r²SCAN's. Each member has its own lowest route, so the partner atoms can differ, as well as what the series changes. A route has a start and an end. Each is this route's own local minimum, with the reactants or the products side by side, and their lowest form can lie well under it. Against 10 measured activation energies of H₂'s reaction with dangling bonds and of the H's loss, with zero-point terms, HSE06 was 0.35 eV off on average (16% of their size). That missed our marks, but beat predicting no change between like cases. The others' mean misses were: HISS 0.36 eV (17%), r²SCAN 0.39 eV (18%). At the Si and Ge of a channel, its barriers counted from H₂ in the gas were on average 0.33 eV too low (21%), and its energies to free an H atom 0.48 eV too high (18%). Some of the measured barriers count from H₂ dissolved in the oxide, which could move that first error by 0.1 eV (6%) either way. Those are all in Si, SiGe, SiC or SiO₂, and no other material's, passivant's or step's energy was checked. "], "members": [{"member": "HF", "note": "The step is Al–O + HF → Al–F + H–O. In HSE06 and r²SCAN the end lies under 0.03 eV below the top, and so is hardly a minimum.", "HSE06": 0.02, "HISS": 0.03, "r²SCAN": 0.01, "r²SCAN+rVV10": 0.01, "RPBE": 0.0}, {"member": "H₂", "note": "The step is Al–O + H₂ → Al–H + H–O. In r²SCAN the end lies under 0.03 eV below the top, and so is hardly a minimum.", "HSE06": 0.07, "HISS": 0.1, "r²SCAN": 0.02, "r²SCAN+rVV10": 0.02, "RPBE": 0.02}, {"member": "H₂O", "note": "The step is Al–O + H₂O → Al–OH + H–O. In HSE06 and r²SCAN the program warned that an end may lie above its minimum, which would make the barrier from it too low. In HSE06 and r²SCAN the end lies under 0.03 eV below the top, and so is hardly a minimum. In HSE06 the path from the end has to climb at least 1.62 eV out of a well past the top, which is more than its barrier. So no rate is given that way. In HSE06 the path passes a well of at least 1.62 eV, so it is more than one step, and only one of its tops was climbed. In HSE06 the path dips at least 1.62 eV under its start on that side of the top, so the barrier from that dip is higher. In r²SCAN the path from the end has to climb at least 2.04 eV out of a well past the top, which is more than its barrier. So no rate is given that way. In r²SCAN the path passes a well of at least 2.04 eV, so it is more than one step, and only one of its tops was climbed. In r²SCAN the path dips at least 1.52 eV under its start on that side of the top, so the barrier from that dip is higher. The two paths differ in whether Al156–O202 and Al209–O243 change, so some of the functionals' spread may come from that.", "HSE06": 0.0, "HISS": 0.01, "r²SCAN": 0.01, "r²SCAN+rVV10": 0.01, "RPBE": 0.01}], "agreement": {"margin": 0.05, "all methods": {"on_each_member's_sign": {"agree": 0, "disagree": 0, "too_close_to_tell": 3}, "on_each_pair's_order": {"agree": 0, "disagree": 0, "too_close_to_tell": 3}}, "HISS against HSE06": {"on_each_member's_sign": {"agree": 1, "disagree": 0, "too_close_to_tell": 2}, "on_each_pair's_order": {"agree": 1, "disagree": 0, "too_close_to_tell": 2}, "mean_difference": 0.0167, "mean_absolute_difference_as_percent_of_the_mean_size": null, "mean_absolute_difference_in_changes_between_members_as_percent_of_their_mean_size": null}, "r²SCAN against HSE06": {"on_each_member's_sign": {"agree": 0, "disagree": 0, "too_close_to_tell": 3}, "on_each_pair's_order": {"agree": 0, "disagree": 0, "too_close_to_tell": 3}, "mean_difference": -0.0167, "mean_absolute_difference_as_percent_of_the_mean_size": null, "mean_absolute_difference_in_changes_between_members_as_percent_of_their_mean_size": null}, "r²SCAN+rVV10 against HSE06": {"on_each_member's_sign": {"agree": 0, "disagree": 0, "too_close_to_tell": 3}, "on_each_pair's_order": {"agree": 0, "disagree": 0, "too_close_to_tell": 3}, "mean_difference": -0.0167, "mean_absolute_difference_as_percent_of_the_mean_size": null, "mean_absolute_difference_in_changes_between_members_as_percent_of_their_mean_size": null}, "RPBE against HSE06": {"on_each_member's_sign": {"agree": 0, "disagree": 0, "too_close_to_tell": 3}, "on_each_pair's_order": {"agree": 0, "disagree": 0, "too_close_to_tell": 3}, "mean_difference": -0.02, "mean_absolute_difference_as_percent_of_the_mean_size": null, "mean_absolute_difference_in_changes_between_members_as_percent_of_their_mean_size": null}}}, {"quantity": "the reaction energy, in eV", "methods_and_checks": ["Plane-wave PAW DFT, with waves that fade out about a cutoff of 510 eV and end at 561, the one k-point (¼, ¼, ¼) and 0.01 eV of Gaussian smearing. A learned potential proposed each route, and r²SCAN and HSE06 each relaxed its ends and its elastic band, unless a member's note says otherwise. The other hybrids are single points on HSE06's path, and the other functionals on r²SCAN's. Each member has its own lowest route, so the partner atoms can differ, as well as what the series changes. A route has a start and an end. Each is this route's own local minimum, with the reactants or the products side by side, and their lowest form can lie well under it. Against 10 measured activation energies of H₂'s reaction with dangling bonds and of the H's loss, with zero-point terms, HSE06 was 0.35 eV off on average (16% of their size). That missed our marks, but beat predicting no change between like cases. The others' mean misses were: HISS 0.36 eV (17%), r²SCAN 0.39 eV (18%). At the Si and Ge of a channel, its barriers counted from H₂ in the gas were on average 0.33 eV too low (21%), and its energies to free an H atom 0.48 eV too high (18%). Some of the measured barriers count from H₂ dissolved in the oxide, which could move that first error by 0.1 eV (6%) either way. Those are all in Si, SiGe, SiC or SiO₂, and no other material's, passivant's or step's energy was checked. "], "members": [{"member": "HF", "note": "The step is Al–O + HF → Al–F + H–O. In HSE06 and r²SCAN the end lies under 0.03 eV below the top, and so is hardly a minimum.", "r²SCAN": 0.98, "r²SCAN+rVV10": 0.97}, {"member": "H₂", "note": "The step is Al–O + H₂ → Al–H + H–O. In r²SCAN the end lies under 0.03 eV below the top, and so is hardly a minimum.", "HSE06": 2.13, "HISS": 2.14, "r²SCAN": 2.26, "r²SCAN+rVV10": 2.29, "RPBE": 2.34}, {"member": "H₂O", "note": "The step is Al–O + H₂O → Al–OH + H–O. In HSE06 and r²SCAN the program warned that an end may lie above its minimum, which would make the barrier from it too low. In HSE06 and r²SCAN the end lies under 0.03 eV below the top, and so is hardly a minimum. In HSE06 the path from the end has to climb at least 1.62 eV out of a well past the top, which is more than its barrier. So no rate is given that way. In HSE06 the path passes a well of at least 1.62 eV, so it is more than one step, and only one of its tops was climbed. In HSE06 the path dips at least 1.62 eV under its start on that side of the top, so the barrier from that dip is higher. In r²SCAN the path from the end has to climb at least 2.04 eV out of a well past the top, which is more than its barrier. So no rate is given that way. In r²SCAN the path passes a well of at least 2.04 eV, so it is more than one step, and only one of its tops was climbed. In r²SCAN the path dips at least 1.52 eV under its start on that side of the top, so the barrier from that dip is higher. The two paths differ in whether Al156–O202 and Al209–O243 change, so some of the functionals' spread may come from that.", "HSE06": 0.46, "HISS": 0.4, "r²SCAN+rVV10": 0.55, "RPBE": 0.7}]}, {"quantity": "the top's height over the separated reactants, with the site neutral, any molecule in the gas and any carrier at the band edge of Ge, in eV", "methods_and_checks": ["Plane-wave PAW DFT, with waves that fade out about a cutoff of 510 eV and end at 561, the one k-point (¼, ¼, ¼) and 0.01 eV of Gaussian smearing. A learned potential proposed each route, and r²SCAN and HSE06 each relaxed its ends and its elastic band, unless a member's note says otherwise. The other hybrids are single points on HSE06's path, and the other functionals on r²SCAN's. Each member has its own lowest route, so the partner atoms can differ, as well as what the series changes. A route has a start and an end. Each is this route's own local minimum, with the reactants or the products side by side, and their lowest form can lie well under it. Against 10 measured activation energies of H₂'s reaction with dangling bonds and of the H's loss, with zero-point terms, HSE06 was 0.35 eV off on average (16% of their size). That missed our marks, but beat predicting no change between like cases. The others' mean misses were: HISS 0.36 eV (17%), r²SCAN 0.39 eV (18%). At the Si and Ge of a channel, its barriers counted from H₂ in the gas were on average 0.33 eV too low (21%), and its energies to free an H atom 0.48 eV too high (18%). Some of the measured barriers count from H₂ dissolved in the oxide, which could move that first error by 0.1 eV (6%) either way. Those are all in Si, SiGe, SiC or SiO₂, and no other material's, passivant's or step's energy was checked. "], "members": [{"member": "HF", "note": "The step is Al–O + HF → Al–F + H–O. In HSE06 and r²SCAN the end lies under 0.03 eV below the top, and so is hardly a minimum."}, {"member": "H₂", "note": "The step is Al–O + H₂ → Al–H + H–O. In r²SCAN the end lies under 0.03 eV below the top, and so is hardly a minimum.", "HSE06": 2.34, "HISS": 2.33, "r²SCAN": 2.33, "r²SCAN+rVV10": 2.23, "RPBE": 2.73}, {"member": "H₂O", "note": "The step is Al–O + H₂O → Al–OH + H–O. In HSE06 and r²SCAN the program warned that an end may lie above its minimum, which would make the barrier from it too low. In HSE06 and r²SCAN the end lies under 0.03 eV below the top, and so is hardly a minimum. In HSE06 the path from the end has to climb at least 1.62 eV out of a well past the top, which is more than its barrier. So no rate is given that way. In HSE06 the path passes a well of at least 1.62 eV, so it is more than one step, and only one of its tops was climbed. In HSE06 the path dips at least 1.62 eV under its start on that side of the top, so the barrier from that dip is higher. In r²SCAN the path from the end has to climb at least 2.04 eV out of a well past the top, which is more than its barrier. So no rate is given that way. In r²SCAN the path passes a well of at least 2.04 eV, so it is more than one step, and only one of its tops was climbed. In r²SCAN the path dips at least 1.52 eV under its start on that side of the top, so the barrier from that dip is higher. The two paths differ in whether Al156–O202 and Al209–O243 change, so some of the functionals' spread may come from that.", "HSE06": 0.36, "HISS": 0.22, "r²SCAN": 0.16, "r²SCAN+rVV10": -0.07, "RPBE": 1.05}]}]}